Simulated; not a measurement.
{"formula": "Zr4TaIn3", "space_group": "I4/mmm", "property": "plasma frequency and Fermi velocity", "method": {"name": "r²SCAN", "program": "The DFT code and BoltzTraP2 26.3.1", "known_error": "In our tests on 28 metals, its plasma frequencies missed the measured ones by 13% in the median and were mostly too high, most of all in the magnets Fe and FeSn, at 1.7 and 2.6 times the measured."}, "notes": ["BoltzTraP2 interpolated the bands from 739 irreducible k-points. The sums over the Fermi surface are at 300 K, without spin–orbit coupling. The plasma frequency is Drude's, unscreened. All electrons are taken to have one mean free path λ, which isn't calculated. Correlations that make electrons heavier are left out."], "structure": {"cell": {"a": 4.833, "c": 14.754}, "sites": [["Zr", "8g", 0, 0.5, 0.1201], ["Ta", "2a", 0, 0, 0], ["In", "2b", 0, 0, 0.5], ["In", "4e", 0, 0, 0.2443]], "relaxed_in": "r²SCAN", "starting_structure": "a calculated one from the Alexandria database"}, "values": {"plasma_frequency_eV": 1.87, "rms_fermi_velocity_1e5_m_per_s": 2.92, "resistivity_times_mean_free_path_1e-16_ohm_m2": 43.0, "lowest_plasma_frequency_eV": 1.68, "highest_plasma_frequency_eV": 1.95, "resistivity_times_mean_free_path_along_best_axis_1e-16_ohm_m2": 38.5, "resistivity_times_mean_free_path_along_worst_axis_1e-16_ohm_m2": 56.0}, "ground_state": {"method": "r²SCAN", "program": "dft", "energy_above_hull_meV_per_atom": 59, "magnetic_order": "none"}, "notes_on_the_results": {"notes": ["The plasma frequency is 1.95 eV in the ab plane and 1.68 along c, with a root mean square of 1.87. On their own k-mesh, these sums have 0.34 states per eV and atom at the Fermi level.", "The resistivity times λ is 38.5 × 10⁻¹⁶ Ω m² in the ab plane and 56.0 along c, with a harmonic mean of 43.0."]}, "run_times": {"this_property": ["r²SCAN single point with band energies, 2 runs (8 atoms, 256 k-points): 14 s (bands at 48 k-points) and 20 s (bands at 117 k-points) on 4 vCPUs (AMD EPYC).", "r²SCAN single point with band energies, 5 runs (8 atoms, 256 k-points): from 11 s (bands at 278 k-points) to 15 s (bands at 739 k-points) on 16 vCPUs (AMD EPYC), summing to 66 s.", "BoltzTraP2, band interpolation and Boltzmann transport, 4 runs (8 atoms): from 4 s (6 bands, 48 irreducible k-points) to 8 s (6 bands, 739 irreducible k-points) on 4 vCPUs (AMD EPYC), summing to 21 s.", "Together these used 21 vCPU-minutes."]}}